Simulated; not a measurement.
{"formula": "YNi4Au", "space_group": "F-43m", "property": "plasma frequency and Fermi velocity", "method": {"name": "r²SCAN", "program": "The DFT code and BoltzTraP2 26.3.1", "known_error": "In our tests on 28 metals, its plasma frequencies missed the measured ones by 13% in the median and were mostly too high, most of all in the magnets Fe and FeSn, at 1.7 and 2.6 times the measured."}, "notes": ["BoltzTraP2 interpolated the bands from 220 irreducible k-points. The sums over the Fermi surface are at 300 K, without spin–orbit coupling. The plasma frequency is Drude's, unscreened. All electrons are taken to have one mean free path λ, which isn't calculated. Correlations that make electrons heavier are left out.", "These are the figures of the magnetic order that is given, and can change much with that order."], "caution": "The crystal's structure or ground state is in some doubt; see the notes after the results.", "structure": {"cell": {"a": 6.924}, "sites": [["Y", "4a", 0, 0, 0], ["Ni", "16e", 0.624, 0.624, 0.624], ["Au", "4c", 0.25, 0.25, 0.25]], "relaxed_in": "r²SCAN", "starting_structure": "a calculated one, made by putting other elements into a structure from the Materials Project or the Crystallography Open Database and relaxing it with the learned potential PET-OMat"}, "values": {"plasma_frequency_eV": 3.14, "rms_fermi_velocity_1e5_m_per_s": 2.39, "resistivity_times_mean_free_path_1e-16_ohm_m2": 15.4, "spin_polarisation_of_current_percent": -6}, "ground_state": {"method": "r²SCAN", "program": "dft", "energy_above_hull_meV_per_atom": 32, "magnetic_order": "ferromagnetic"}, "notes_on_the_results": {"notes": ["The mean plasma frequency is 2.15 eV for the majority spin and 2.29 eV for the minority spin, which add in squares. In these sums the two spins have 0.11 and 0.81 states per eV and atom, with root-mean-square velocities of 4.74 and 1.86 × 10⁵ m/s. With one relaxation time, the current's spin polarisation is 6%, in favour of the minority spin.", "The remaining notes are on the crystal's structure and ground state.", "DFT often gives a metal weak moments that the real one lacks, so this one's may not be real."]}, "run_times": {"this_property": ["r²SCAN single point with band energies, 2 runs (6 atoms, 10×10×10 k-mesh, spin-polarised): 22 s (bands at 45 k-points) and 26 s (bands at 104 k-points) on 4 vCPUs (AMD EPYC).", "r²SCAN single point with band energies, 3 runs (6 atoms, 10×10×10 k-mesh, spin-polarised): from 14 s (bands at 220 k-points) to 21 s (bands at 320 k-points) on 16 vCPUs (AMD EPYC), summing to 53 s.", "BoltzTraP2, band interpolation and Boltzmann transport, 3 runs (6 atoms): from 9 s (13 bands, 104 irreducible k-points) to 13 s (14 bands, 220 irreducible k-points) on 4 vCPUs (AMD EPYC), summing to 33 s.", "Together these used 20 vCPU-minutes."]}}